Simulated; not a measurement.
{"formula": "AgBO2", "space_group": "Cc", "property": "point defect", "of": {"defect": "interstitial O"}, "method": {"name": "r²SCAN supercell at one k-point, searched from several starting structures in PBEsol, corrected for its size, and set against HSE06's band edges", "program": "VASP 6.6.1, with our DFT code for the band edges and the permittivity, and pydefect 0.10.1 for the correction", "known_error": "This sort of defect wasn't checked systematically, but donors' levels deeper than 0.1 eV were 0.4 eV from measured ones on average, and anion vacancies' 0.6 eV, and localised holes were up to 0.8 eV too deep; formation energies were 0.5 eV off for Schottky and Frenkel pairs, nearly all in halides, and a like calculation of neutral oxygen vacancies was 0.8 eV off."}, "notes": ["Charges from 0 to −2 were calculated, in a supercell of 72 atoms whose images lie 10.4 Å apart. There, at one mean-value k-point, away from Γ, VASP relaxed eleven defect structures with PBEsol, and then, with r²SCAN, the best at each charge that the defect held. A relaxation stops, often at its first step in the second functional, once it is predicted to gain under 4 meV more in the first or 8 meV in the second, and that gain is counted. One that runs out of steps may have up to 50 meV left. The size correction (after Kumagai and Oba) uses a static permittivity of 4.4 to 7.5 by axis.", "Only its likeliest places were calculated, so a lower one may have been missed. Only the nearest neighbours are listed, so longer bonds may be left out. HSE06 often makes so wide a gap too narrow, by a few tenths of an eV or, in the widest, by over 2 eV, so levels may lie further from one edge or both than is given, and one just inside the true gap may be missed. The edges' error also passes into the formation energies of charged states, and of those with a shallow or localised carrier.", "The remaining notes are on the crystal's structure and ground state.", "r²SCAN puts Cu's and Ag's filled d levels too high, so such a compound's gap is typically 0.8 to 1.5 eV too narrow, and can close."], "caution": "Some of these results are doubtful; see the notes after them.", "structure": {"cell": {"a": 4.263, "b": 12.31, "c": 4.413, "beta": 99.51}, "sites": [["Ag", "4a", 0, 0.2405, 0], ["B", "4a", 0.1445, 0.0493, 0.6115], ["O", "4a", 0.0832, 0.0366, 0.2938], ["O", "4a", 0.2612, 0.1445, 0.7315]], "relaxed_in": "r²SCAN", "starting_structure": "a calculated one from the Open Quantum Materials Database"}, "values": {"host_band_gap_eV": 2.77, "stable_charges": [0, -1, -2], "further_charges_may_be_stable": true, "transition_levels": [{"charges": "0/-1", "above_valence_band_eV": null, "below_conduction_band_eV": null}, {"charges": "-1/-2", "above_valence_band_eV": 1.74, "below_conduction_band_eV": 1.04, "kind": "hole localised at the defect"}], "formation_energy_with_fermi_level_at_valence_band_top_eV": {"0": null, "-1": 1.47, "-2": 3.21}, "formation_energy_with_fermi_level_in_mid_gap_eV": 0.09, "growth_for_these_energies": {"chemical_potentials_from_elements_at_0_K_eV": {"O": -0.34}, "in_equilibrium_with": ["the phases into which the crystal would decompose, in its place", "solid Ag₃B₅O₉ from the Materials Project", "solid Ag₃BO₃ from the Materials Project", "solid Ag₃O from the Materials Project"]}, "unpaired_electrons": {"-1": 1, "-2": 0}, "capture_of_a_carrier": {"charge_before": -1, "captures": "electron", "zero_phonon_line_eV": 1.04, "relaxation_energy_eV": 0.91, "mean_phonon_energy_meV": 71, "huang_rhys_factor": null, "classical_barrier_to_nonradiative_capture_eV": 0.0, "emission_peak_if_radiative_eV": null, "emission_width_at_300_K_eV": null}}, "ground_state": {"method": "r²SCAN", "program": "our DFT code", "energy_above_hull_meV_per_atom": 63, "magnetic_order": "none"}, "notes_on_the_results": {"notes": ["Aligned by the mean electrostatic potential, HSE06's valence-band top lies 0.68 eV below r²SCAN's, and its conduction-band bottom 0.42 eV above r²SCAN's, whose gap is 1.68 eV with the supercell's settings. Unless it is said below, a deep level stays put while those edges move, so its depth changes by that edge's shift.", "The level (0/−1) isn't given: a further hole may well be held like the one before it, but this method can't show how deeply. At the level (−1/−2) the hole is localised on a single Ag (one with 4 O neighbours). Its energy is taken from the orbital that it empties, in the distorted cell with that orbital filled, since r²SCAN would spread it out, and moves with the valence-band top from r²SCAN to HSE06. It isn't known whether the defect can turn positive.", "At a charge of −2, it has 2 B at 1.45 Å, and 2 B atoms have moved 0.7 to 0.8 Å towards it. At a charge of −1 the defect has the localised hole. 51% of its orbital is on one Ag, with 33% in all on two O nearby. The Ag's 4 bonds to O, of 2.18 to 2.63 Å, shorten by between 0.03 and 0.34 Å. The Ag moves 0.19 Å relative to those neighbours. Farther out, two Ag at 2.81 to 3.21 Å move most, by 0.36 Å.", "By these energies the crystal can't form from O₂ at 1000 K and 1 bar (−1.10 eV for O), so, of the growths that its competing phases allow, the one that needs the least of that gas is taken, whether or not it is the best. These energies put the crystal 63 meV per atom above its competing phases of other formulas, so it is taken as level with them, which narrows the chemical potentials' range or fixes them. From its element at 0 K, whatever else that would form, it costs 0.35 eV less.", "At a charge of −1 the defect can capture an electron from the conduction-band bottom, which frees 1.04 eV. The atoms then move, by 7.8 amu^½ Å in mass-weighted distance, and give 0.91 eV to phonons, so the emission peaks at 0.13 eV. Of that relaxation, 0.31 eV is the correction for the cell's size, mostly for the ions' polarisation beyond it. The motion and its forces are only those within the cell. By the forces that set off that motion, the phonons' mean energy is 71 meV, and so the Huang–Rhys factor is 13. That makes the band 0.60 eV wide at half its height in the cold, and 0.64 eV at 300 K. The two states' parabolas cross 0.00 eV up, which is the classical barrier to capture without light. Any error in HSE06's gap passes into these energies. Stiff modes rule the phonons' mean energy, and far softer ones the atoms' motion, so that Huang–Rhys factor can't be trusted. By these energies so much of what the capture frees goes to phonons that it would hardly give light, so its peak and width are only for information. In our tests in GaN, this method's emission peaks were 0.15 to 0.9 eV too low.", "These further numbers aren't settled. A state at a charge of 0 isn't counted, since some of the charge is in a band. If it is counted, then by r²SCAN's own states, at 0, −1 and −2, without the trapped one, (0/−1) lies 0.26 eV above the valence-band top. A carrier in a wide orbital is counted from its band edge there, and moves with it from r²SCAN to HSE06. The energy of so spread a hole depends on the cell. At its one k-point, the perfect crystal's highest filled level lies 0.02 eV below the valence-band top.", "These numbers aren't settled, and are only for information. With the Fermi level at the valence-band top, the formation energy came out at 1.22 eV or less at a charge of 0. A bound isn't a run's energy, but that of the next charge with a weakly bound carrier added.", "With the Fermi level less than 1.30 eV below the conduction-band bottom its energy is below zero, so it would form until it had pushed the Fermi level back. No growth is in equilibrium with so unstable a crystal. Its own atoms' chemical potentials are on average 0.06 eV higher than those that are used, and one element's may be many times that, which would shift the formation energies, but not the levels.", "The remaining notes are on the crystal's structure and ground state.", "Another structure of this formula, one from the Materials Project in space group Pbcn, lies 63 meV per atom below the crystal."]}, "run_times": {"this_property": ["Our DFT code, r²SCAN single point (8 atoms, 80 k-points): 17 s on 4 vCPUs (AMD EPYC 7R43).", "Our DFT code, HSE06 single point (8 atoms, 80 k-points): 35 s on 16 vCPUs (AMD EPYC).", "Our DFT code, r²SCAN single point with band energies (8 atoms, 240 k-points, bands at 4 k-points): 17 s on 4 vCPUs (AMD EPYC).", "Our DFT code, r²SCAN DFPT Γ-point phonons, permittivity and Born charges with their ground state (8 atoms, 135 k-points, further k-points of its own for the field's response): 34 s on 16 vCPUs (AMD EPYC).", "pydefect, finite-size charge corrections, 13 runs: 2 to 5 s each on 4 vCPUs, summing to 41 s.", "Its runs, timed or not, include those on the perfect crystal, and any on an element, but not those behind its hull of competing phases."]}}